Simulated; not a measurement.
{"formula": "Pd2InS3", "space_group": "P-3m1", "property": "orbital make-up of the electronic states", "method": {"name": "r²SCAN, with Löwdin's projections of the states", "program": "our DFT code", "known_error": "In our tests on 61 crystals, our DFT code and VASP agreed within 0.05 eV on a centre and 1 point on a share nine times in ten, but another choice of orbitals often changes a share by 10 to 60% of itself, and typically moves a centre by 0.1 eV, or by 0.3 for an early metal's d and 0.7 for a metal's p."}, "notes": ["Our DFT code projects the states on free atoms' orbitals, made orthogonal by Löwdin's method, and our own script averages over energy, so counts and shares are approximate.", "A shell's centre is the mean energy of the middle 80% of its filled states, over all its element's atoms, and its marks are the means around their 10% and 90% points. Its count includes its share of the bonds, so a formally empty shell has one too.", "Energies are from the Fermi level, and states are counted down to −12 eV, or −17 for In 5s, In 5p and S 3p. A shell may have gaps between its marks, so its centre is a mean and needn't be a level. Weight in a distant band can pull a mark far out, and the centre too.", "Densities of states are of both spins, and are converged to about 5%, except beside narrow peaks and in dips. Those at the Fermi level are averaged over about 0.1 eV, so beside a steep edge they take in its tail.", "The rest of the states lies in shells that aren't named, such as most elements' outer s, or in no orbital, as between the atoms. Most metals' empty p shells aren't projected on, so their neighbours' counts and shares take in part of that weight.", "These states are calculated without spin–orbit coupling, which would split In 5p."], "values": {"filled_shells": {"Pd 4d": {"electrons_per_atom": 8.8, "centre_eV": -4.02, "lower_mark_eV": -6.1, "upper_mark_eV": -2.2}, "In 5s": {"electrons_per_atom": 1.4, "centre_eV": -4.91, "lower_mark_eV": -8.3, "upper_mark_eV": -0.8}, "In 5p": {"electrons_per_atom": 1.4, "centre_eV": null, "lower_mark_eV": null, "upper_mark_eV": -1.3}, "S 3p": {"electrons_per_atom": 4.5, "centre_eV": -4.16, "lower_mark_eV": -6.7, "upper_mark_eV": -1.7}}, "states_at_the_fermi_level_per_eV_per_atom": 0.39, "mean_states_per_eV_per_atom_in_ranges_from_the_fermi_level": {"−1.5 to 0 eV": 0.21, "−0.3 to 0 eV": 0.22, "0 to 0.3 eV": 0.72, "0 to 1.5 eV": 0.55}, "shares_at_the_fermi_level_percent": {"S 3p": 39, "Pd 4d": 34, "In 5p": 13, "In 5s": 4, "the rest": 10}, "states_at_the_fermi_level_per_eV_per_atom_of_its_element": {"Pd 4d": 0.4, "In 5s": 0.1, "In 5p": 0.3, "S 3p": 0.3}}, "structure": {"cell": {"a": 7.191, "c": 5.098}, "sites": [["Pd", "1a", 0, 0, 0], ["Pd", "3e", 0.5, 0, 0], ["In", "2d", "1/3", "2/3", 0.3901], ["S", "6i", 0.1739, 0.8261, 0.7617]], "relaxed_in": "r²SCAN", "starting_structure": "a calculated one from the Open Quantum Materials Database"}, "ground_state": {"method": "r²SCAN", "program": "our DFT code", "energy_above_hull_meV_per_atom": 125, "magnetic_order": "none"}, "notes_on_the_results": {"notes": ["Part of In 5p lies far down, among the s bands, which pull its lower mark down to −14.3 eV, and can pull its centre too, which comes out at −5.72 eV, so neither is given as a value.", "Within 1.5 eV of the Fermi level the density of states, per eV and atom and averaged over about 0.1 eV, is highest (0.75) at +1.00 eV. It stays above half of that from −0.03 to +1.28 eV. Within 1.5 eV of the Fermi level it is lowest (0.082) at −0.75 eV."]}, "run_times": {"this_property": ["Our DFT code, r²SCAN single point with density of states (12 atoms, 252 k-points, 1,573-point k-mesh for the density of states): 19 s on 16 vCPUs (AMD EPYC)."]}}